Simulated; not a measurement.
{"formula": "Sr2Rh3ZnSb4", "space_group": "P-4m2", "property": "optical response and colour of a metal", "method": {"name": "r²SCAN", "program": "dft", "known_error": "In our tests on 21 metals, its reflectance near 633 nm missed the measured one by 4 percentage points in the median, but by 19 to 28 in copper, TiN and AuAl₂, and in an earlier test by 38 in VN."}, "notes": ["The spectrum is that of independent particles, without local fields or spin–orbit coupling. The free electrons' damping isn't calculated, but taken as 0.1 eV. The transitions between bands are smeared by 0.1 eV, and their lifetimes, which would smooth peaks and dips, are left out.", "A reflectance is a flat surface's at normal incidence, and the colour is that of its mirror reflection in daylight. They and ε are means over polarisations. The film is free-standing and has that mean ε, and the sunlight is AM1.5G. The sphere is far smaller than the wavelength, and a value for a range is a mean over photon energy. The dip is the lowest clear local minimum from 390 to 750 nm, and its place is only rough.", "The lowest plasmon is taken as the first energy at which ε₁ rises through zero with an ε₂ under 2, or under 5 if that zero is sharp. The strongest peak of energy loss can lie far higher. Over 8 eV ε₁ often grazes zero, so the plasmon can be many eV wide, and another zero could have counted. Its energy hasn't been tested against measurement."], "values": {"unscreened_plasma_energy_of_free_electrons_eV": 4.18, "least_unscreened_plasma_energy_over_polarisations_eV": 2.58, "polarisation_of_plasmon_and_onset": "across c", "lowest_plasmon_eV": 14.3, "interband_onset_eV": null, "reflectance_percent": {"450 nm": 28, "550 nm": 44, "633 nm": 49, "650 nm": 51}, "permittivity_at_633_nm": {"ε1": -3.0, "ε2": 9.1}, "dip_in_reflectance": {"wavelength_nm": 440, "reflectance_percent": 26}, "interband_ε2": {"0.5 eV": 55, "0.75 eV": 34, "1 eV": 24, "1.25 eV": 20, "1.5 eV": 14, "2 eV": 8.8, "3 eV": 6.3, "5 eV": 8.0}, "plasmonic_quality_−ε1/ε2_at_633_nm": 0.32, "colour_CIELAB": {"L*": 72, "a*": -1, "b*": 18, "C*": 18}, "sunlight_absorbed_by_an_opaque_piece_percent": 45, "daylight_through_a_10_nm_film_percent": 45, "width_of_hyperbolic_range_eV": 0.0, "absorption_of_a_small_sphere_in_water_um2_per_um3": {"400 to 700 nm": 26, "700 to 1350 nm": 7.9}, "mean_interband_ε2_from_800_to_2500_nm": 27}, "structure": {"cell": {"a": 4.596, "c": 10.696}, "sites": [["Sr", "2g", 0, 0.5, 0.2497], ["Rh", "1a", 0, 0, 0], ["Rh", "2g", 0, 0.5, 0.6181], ["Zn", "1b", 0.5, 0.5, 0], ["Sb", "1c", 0.5, 0.5, 0.5], ["Sb", "1d", 0, 0, 0.5], ["Sb", "2g", 0, 0.5, 0.8647]], "relaxed_in": "r²SCAN", "starting_structure": "a calculated one from the Alexandria database"}, "ground_state": {"method": "r²SCAN", "program": "dft", "energy_above_hull_meV_per_atom": 73, "magnetic_order": "none"}, "notes_on_the_results": {"notes": ["The free electrons' plasma energy is 4.18 eV (4.8 across c and 2.6 along c). The plasmon is given for light polarised across c, where the crystal conducts best. That polarisation's ε₁ first rises through zero at 2.66 eV, but with an ε₂ of 6.0 that is too damped to count as a plasmon. The lowest zero that is sharp, or has little loss, is the plasmon at 14.30 eV.", "Up to 8 eV, the mean ε₂ of the transitions between bands has a local peak of 9.4 at 4.4 eV. For light polarised across c, the ε₂ of the transitions between bands is already over 1 at 0.3 eV, the lowest energy that is looked at, so no onset is given. A clear window, in which it stays under 1 just above the plasmon, is looked for only where the plasmon lies under 5 eV.", "At 633 nm, depending on the polarisation, it reflects 47% across c and 54% along c, a contrast of 8 points by the unrounded values.", "Between 0.5 and 5 eV, a small sphere of it in water absorbs with its most prominent peak at 2.57 eV, where its cross-section for each volume is 33 μm² per μm³ and ε is −0.66 + 6.5i for the polarisation that absorbs most. By 5 eV that cross-section has risen further, to 52. The sphere's plasmon needs ε₁ near −3.5 and a small ε₂.", "From 4.57 eV to 5.54 eV, ε₁ is negative for one polarisation and positive for another, and that is the widest of several such stretches. But to count as hyperbolic it has to be larger in size than ε₂ in both, and no such range is 0.05 eV wide. Within that stretch it comes nearest at 5.29 eV, where ε is 1.4 + 8.9i across c and −0.95 + 6.5i along c."]}, "run_times": {"this_property": ["r²SCAN single point with independent-particle optics (10 atoms, 256 k-points, 128-point k-mesh for the optics, 163 bands, k·p interpolation between the k-points): 99 s on 4 vCPUs (AMD EPYC)."]}}